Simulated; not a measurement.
{"formula": "HfTi4In", "space_group": "Cmmm", "property": "plasma frequency and Fermi velocity", "method": {"name": "r²SCAN", "program": "The DFT code and BoltzTraP2 26.3.1", "known_error": "In our tests on 28 metals, its plasma frequencies missed the measured ones by 13% in the median and were mostly too high, most of all in the magnets Fe and FeSn, at 1.7 and 2.6 times the measured."}, "notes": ["BoltzTraP2 interpolated the bands from 318 irreducible k-points. The sums over the Fermi surface are at 300 K, without spin–orbit coupling. The plasma frequency is Drude's, unscreened. All electrons are taken to have one mean free path λ, which isn't calculated. Correlations that make electrons heavier are left out.", "These are the figures of the magnetic order that is given, and can change much with that order.", "The remaining notes are on the crystal's structure and ground state.", "r²SCAN can give a metal moments that are too large, or that the real one lacks, and can choose the wrong order."], "values": {"plasma_frequency_eV": 2.3, "rms_fermi_velocity_1e5_m_per_s": 2.06, "resistivity_times_mean_free_path_1e-16_ohm_m2": 20.9, "lowest_plasma_frequency_eV": 1.75, "highest_plasma_frequency_eV": 2.59, "resistivity_times_mean_free_path_along_best_axis_1e-16_ohm_m2": 16.0, "resistivity_times_mean_free_path_along_worst_axis_1e-16_ohm_m2": 40.0}, "structure": {"cell": {"a": 4.371, "b": 12.205, "c": 4.227}, "sites": [["Hf", "2a", 0, 0, 0], ["Ti", "4i", 0, 0.3232, 0], ["Ti", "4j", 0, 0.171, 0.5], ["In", "2c", 0.5, 0, 0.5]], "relaxed_in": "r²SCAN", "starting_structure": "a calculated one from the Alexandria database"}, "ground_state": {"method": "r²SCAN", "program": "dft", "energy_above_hull_meV_per_atom": 45, "magnetic_order": "antiferromagnetic"}, "notes_on_the_results": {"notes": ["The plasma frequency is 2.59 eV along a, 2.46 along c and 1.75 along b, with a root mean square of 2.30. On their own k-mesh, these sums have 0.90 states per eV and atom at the Fermi level.", "The resistivity times λ is 16.0 × 10⁻¹⁶ Ω m² along a, 17.8 along c and 40.0 along b, with a harmonic mean of 20.9.", "The remaining notes are on the crystal's structure and ground state.", "The crystal's relaxation began in space group C2/m with 6 atoms in the primitive cell, and ended within 0.03 Å of the higher symmetry of space group Cmmm."]}, "run_times": {"this_property": ["r²SCAN single point with band energies, 3 runs (6 atoms, 864 k-points, spin-polarised): from 15 s (bands at 115 k-points) to 31 s (bands at 320 k-points) on 16 vCPUs, summing to 76 s.", "BoltzTraP2, band interpolation and Boltzmann transport, 2 runs (6 atoms, 10 bands): 6 s (115 irreducible k-points) and 6 s (318 irreducible k-points) on 4 vCPUs (AMD EPYC).", "Together these used 21 vCPU-minutes."]}}